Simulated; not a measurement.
{"formula": "NH4ZrSnF7", "space_group": "Pmna", "property": "orbital make-up of the electronic states", "method": {"name": "r²SCAN, with Löwdin's projections of the states", "program": "our DFT code", "known_error": "In our tests on 61 crystals, our DFT code and VASP agreed within 0.05 eV on a centre and 1 point on a share nine times in ten, but another choice of orbitals often changes a share by 10 to 60% of itself, and typically moves a centre by 0.1 eV, or by 0.3 for an early metal's d and 0.7 for a metal's p."}, "notes": ["Our DFT code projects the states on free atoms' orbitals, made orthogonal by Löwdin's method, and our own script averages over energy, so counts and shares are approximate.", "A shell's centre is the mean energy of the middle 80% of its filled states, over all its element's atoms, and its marks are the means around their 10% and 90% points. Its count includes its share of the bonds, so a formally empty shell has one too.", "What a shell has below the lowest energy that is counted, as in the 2s bands of N, O and F, is left out, so its count can be short.", "Energies are from the valence-band top, and states are counted down to −12 eV, or −17 for Sn 5s. A shell may have gaps between its marks, so its centre is a mean and needn't be a level. Weight in a distant band can pull a mark far out, and the centre too.", "The shares of the highest filled and the lowest empty state are means over any states that are degenerate with them. Those within 0.3 eV can differ, since a flatter band nearby can outweigh that state.", "The rest of the states lies in shells that aren't named, such as most elements' outer s, or in no orbital, as between the atoms. Most metals' empty p shells aren't projected on, so their neighbours' counts and shares take in part of that weight.", "These states are calculated without spin–orbit coupling, which would split Sn 5p.", "The remaining notes are on the crystal's structure and ground state.", "The gap of a halide in r²SCAN is typically 25 to 35% too narrow, by our tests."], "structure": {"cell": {"a": 8.429, "b": 6.072, "c": 12.407}, "sites": [["N", "4g", 0.25, 0.2741, 0.25], ["H", "8i", 0.1566, 0.179, 0.2239], ["H", "8i", 0.213, 0.3729, 0.3115], ["Zr", "4h", 0, 0.251, 0.9173], ["Sn", "4h", 0, 0.2597, 0.5911], ["F", "4e", 0.1414, 0, 0], ["F", "4h", 0, -0.0021, 0.8092], ["F", "4h", 0, 0.3757, 0.073], ["F", "4h", 0, 0.3917, 0.4152], ["F", "4h", 0, 0.389, 0.76], ["F", "8i", 0.2338, 0.3428, 0.8963]], "relaxed_in": "r²SCAN", "starting_structure": "a measured one from the Crystallography Open Database"}, "values": {"filled_shells": {"N 2p": {"electrons_per_atom": 4.2, "centre_eV": -7.73, "lower_mark_eV": -7.9, "upper_mark_eV": -5.6}, "H 1s": {"electrons_per_atom": 0.4, "centre_eV": -7.81, "lower_mark_eV": -7.9, "upper_mark_eV": -7.4}, "Zr 4d": {"electrons_per_atom": 1.5, "centre_eV": -5.26, "lower_mark_eV": -6.2, "upper_mark_eV": -3.9}, "Sn 5s": {"electrons_per_atom": 1.7, "centre_eV": -3.09, "lower_mark_eV": -7.4, "upper_mark_eV": -0.1}, "Sn 5p": {"electrons_per_atom": 0.9, "centre_eV": -3.52, "lower_mark_eV": -5.9, "upper_mark_eV": -0.4}, "F 2p": {"electrons_per_atom": 5.6, "centre_eV": -4.06, "lower_mark_eV": -5.8, "upper_mark_eV": -2.8}}, "shares_within_0.3_eV_of_the_valence_band_top_percent": {"Sn 5s": 53, "F 2p": 30, "Sn 5p": 13, "Zr 4d": 1, "the rest": 2}, "shares_within_0.3_eV_of_the_conduction_band_bottom_percent": {"Zr 4d": 81, "F 2p": 12, "Sn 5p": 4, "the rest": 3}, "shares_of_the_highest_filled_state_percent": {"Sn 5s": 52, "F 2p": 31, "Sn 5p": 14, "Zr 4d": 1, "the rest": 1}, "shares_of_the_lowest_empty_state_percent": {"Zr 4d": 82, "F 2p": 9, "Sn 5p": 6, "the rest": 2}}, "ground_state": {"method": "r²SCAN", "program": "our DFT code", "energy_above_hull_meV_per_atom": 0, "magnetic_order": "none"}, "run_times": {"this_property": ["Our DFT code, r²SCAN single point with density of states (56 atoms, 36 k-points, 315-point k-mesh for the density of states): 72 s on 16 vCPUs (AMD EPYC)."]}}